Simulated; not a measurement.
{"formula": "C6H16CaN14O10", "space_group": "P-1", "property": "band gap", "method": {"name": "HSE06, without phonons or spin–orbit coupling, but for the values that name the coupling", "program": "dft", "known_error": ""}, "notes": ["Coordinates of k are in the reciprocal axes of the conventional cell."], "values": {"band_gap_eV": 2.29, "gap_type": "indirect, but nearly direct", "valence_top_at": "zone-boundary point k = (0, 0, 0.5)", "conduction_bottom_at": "zone-boundary point k = (0.5, 0, −0.5)", "least_direct_gap_eV": 2.32, "least_direct_gap_at": "zone-boundary point k = (0, 0, 0.5)", "band_gap_with_spin_orbit_eV": 2.29}, "structure": {"cell": {"a": 5.561, "b": 9.204, "c": 10.007, "alpha": 102.26, "beta": 97.89, "gamma": 104.74}, "sites": [["Ca", "1a", 0, 0, 0], ["C", "2i", 0.0198, 0.3455, 0.6702], ["C", "2i", 0.2688, 0.3887, 0.7539], ["C", "2i", 0.3267, 0.8084, 0.4503], ["O", "2i", 0.0525, 0.7608, 0.0065], ["O", "2i", 0.1104, 0.8063, 0.3683], ["O", "2i", 0.1172, 0.2684, 0.3935], ["O", "2i", 0.186, 0.9762, 0.7994], ["O", "2i", 0.411, 0.1356, 0.1302], ["N", "2i", 0.1073, 0.5693, 0.3803], ["N", "2i", 0.3302, 0.6689, 0.4592], ["N", "2i", 0.3666, 0.4876, 0.1275], ["N", "2i", 0.3735, 0.282, 0.7879], ["N", "2i", 0.3986, 0.637, 0.1378], ["N", "2i", 0.4277, 0.5327, 0.8051], ["N", "2i", 0.48, 0.0613, 0.487], ["H", "2i", 0.0918, 0.3321, 0.0409], ["H", "2i", 0.0674, 0.8946, 0.7196], ["H", "2i", 0.0986, 0.3667, 0.3774], ["H", "2i", 0.1835, 0.722, 0.0507], ["H", "2i", 0.2384, 0.0759, 0.7745], ["H", "2i", 0.2984, 0.2847, 0.4176], ["H", "2i", 0.4888, 0.2483, 0.1595], ["H", "2i", 0.4509, 0.9088, 0.8462]], "relaxed_in": "r²SCAN+rVV10", "starting_structure": "a measured one from the Crystallography Open Database"}, "ground_state": {"method": "r²SCAN+rVV10", "program": "dft", "energy_above_hull_meV_per_atom": 262, "band_gap_eV": 1.65, "magnetic_order": "none"}, "notes_on_the_results": {"notes": ["Spin–orbit coupling doesn't change the gap in r²SCAN on this structure, and so is taken not to change HSE06's."]}, "run_times": {"this_property": ["HSE06 single point with band energies (47 atoms, 24 k-points, bands at 4 k-points): 28 s on 32 vCPUs (AMD EPYC).", "r²SCAN single point, 2 runs (47 atoms): 8 s (24 k-points) and 17 s (96 k-points) on 16 vCPUs (AMD EPYC).", "r²SCAN single point with band energies, 2 runs (47 atoms, 24 k-points): 6 s (bands at 14 k-points) and 48 s (bands at 69 k-points) on 16 vCPUs (AMD EPYC).", "r²SCAN+SOC single point with band energies (47 atoms, 24 k-points, with a search for the band edges over many further k-points): 39 s on 16 vCPUs (AMD EPYC).", "Together these used 46 vCPU-minutes.", "Of these, the runs added for a study of the band edges with spin–orbit coupling (methods run: r²SCAN, r²SCAN+SOC) used 31 vCPU-minutes.", "A calculation may also rest on runs that weren't added for it."]}}